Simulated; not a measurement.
{"formula": "LiMoO2", "space_group": "R-3m", "property": "effective masses", "method": {"name": "r²SCAN+U without spin–orbit coupling or phonons, as the bare bands' conductivity masses, averaged over each edge's carriers at 300 K", "program": "The DFT code and BoltzTraP2 26.3.1", "known_error": "We have no test on magnets, whose masses depend strongly on the functional and the U."}, "notes": ["A carrier's mass is the harmonic mean over directions.", "The distance to the next band is the least at one k-point, among the states within 0.1 eV of the edge.", "The masses are averaged over magnetic domains.", "The moments are held in their order, which a real crystal may have lost at 300 K. Another order, even of nearly the same energy, can halve or double a heavy mass.", "The magnetic cell is 4 times as large as the crystal's primitive cell. That folds the bands, so the next band can be the same one, brought from another wavevector.", "These masses can depend strongly on the U, and with the same U two codes differed by a quarter in one of our tests. Real carriers in such a crystal may hop as small polarons, which are left out.", "The remaining notes are on the crystal's structure and ground state.", "The gap in r²SCAN+U may be too narrow, but a U on Mo or W can also open a gap in a crystal that is really a metal.", "r²SCAN+U can choose the wrong magnetic order, or give one to a crystal that really has none."], "caution": "The crystal's structure or ground state is in some doubt; see the notes after the results.", "structure": {"cell": {"a": 3.057, "c": 15.054}, "sites": [["Li", "3a", 0, 0, 0], ["Mo", "3b", 0, 0, 0.5], ["O", "6c", 0, 0, 0.2474]], "relaxed_in": "r²SCAN+U (U = 2.7 eV on Mo)", "starting_structure": "a calculated one from the Materials Project"}, "values": {"electron_mass_mₑ": 2.5, "electron_masses_by_direction_mₑ": {"in the ab plane": 1.9, "along c": 5.3}, "electron_density_of_states_mass_mₑ": 3.8, "effective_density_of_conduction_states_at_300_K_per_cm3": 1.9e+20, "distance_to_the_next_conduction_band_of_its_spin_eV": 0.03, "hole_mass_mₑ": 3.0, "hole_masses_by_direction_mₑ": {"in the ab plane": 2.8, "along c": 3.5}, "hole_density_of_states_mass_mₑ": 4.7, "effective_density_of_valence_states_at_300_K_per_cm3": 2.5e+20, "distance_to_the_next_valence_band_of_its_spin_eV": 0.1}, "ground_state": {"method": "r²SCAN+U", "program": "dft", "energy_above_hull_meV_per_atom": 0, "magnetic_order": "antiferromagnetic"}, "notes_on_the_results": {"notes": ["The remaining notes are on the crystal's structure and ground state.", "The lowest calculated mixture of competing phases rests on the fitted energy of Mo, with which that metal's compounds are usually off by 0.1 eV for each of its atoms, and seldom by over 0.3. Alloys and other metal-rich compounds of Mo are left out in r²SCAN+U, and one of them might lower the mixture.", "In its magnetic order, a distortion strains the crystal by up to 1.1% and shifts atoms by up to 0.08 Å, which is averaged out in the structure that is given.", "A U works against bonds between atoms of Mo or W, and favours moments in their place: in our tests with r²SCAN, it removed the pairs of MoO₂'s measured structure, and took the real La₂Mo₂O₇ from 9 to 67 meV per atom above the hull. Here such atoms have moments and lie near enough to bond, so those moments, the structure and any gap may be false, and the crystal may seem more stable than it is."]}, "run_times": {"this_property": ["r²SCAN+U single point with band energies, 6 runs (16 atoms, 216 k-points, spin-polarised): from 9 s (bands at 1 k-point) to 28 s (bands at 320 k-points) on 16 vCPUs (AMD EPYC), summing to 2.0 min.", "BoltzTraP2, band interpolation and Boltzmann transport (16 atoms, 16 bands, 596 irreducible k-points): 14 s on 4 vCPUs (Intel Xeon).", "Together these used 32 vCPU-minutes."]}}